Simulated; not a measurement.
{"formula": "Ba2SrIn2As4", "space_group": "C2/m", "property": "relaxed structure and formation energy", "method": {"name": "r²SCAN+rVV10", "program": "dft", "known_error": "On compounds with a large volume per atom in our tests, it missed measured formation enthalpies by 0.06 eV per atom and volumes by 1.7% on average. Its competing phases and elements may have used one too. Put on one zero, their energies agreed within 0.13 meV per atom in nine of ten, but about one magnetic run in fifty ended in another state."}, "notes": ["A learned potential took the relaxation's first steps, and DFT finished it. No distortion of lower symmetry was looked for, except any that an order of spins or orbitals brings, so the crystal may be unstable against one.", "The hull is built from a list of measured and predicted phases of these elements, in the same method. Most of those were relaxed by a learned potential and then loosely by DFT, which in a few left the potential's cell as it was.", "A label such as As1 counts that element's sites, in the structure's order.", "The formation energy is relative to bcc Ba, fcc Sr (ferromagnetic in r²SCAN+rVV10, unlike the real metal; the moments lower that metal by about 8 meV per Sr atom), fcc In and grey As.", "Our list of phases has no other structure of this formula, so none was compared."], "caution": "Some of these results are doubtful; see the notes after them.", "values": {"formation_energy_eV_per_atom": -1.062, "energy_above_hull_meV_per_atom": 14, "cohesive_energy_eV_per_atom": 3.72, "band_gap_eV": 0.46, "gap_is_direct": false, "least_direct_gap_eV": 0.53, "density_g_per_cm3": 5.51, "volume_Å3_per_atom": 29.83, "magnetic_order": "none", "dimensions_of_bonding": 3, "is_polar": false, "nearest_neighbours_Å": {"In–As": 2.59, "Sr–As": 3.15, "Ba–As": 3.34}, "neighbours": {"Ba": "7 As at 3.34 to 3.51 Å", "Sr": "6 As (4 at 3.15 and 2 at 3.39 Å) [SrAs₆ octahedron]", "In": "4 As (1 at 2.59, 2 at 2.72 and 1 at 2.84 Å) [InAs₄ tetrahedron, angles 103 to 119°]", "As1": "3 In (2 at 2.72 and 1 at 2.84 Å), 1 Sr at 3.39 Å and 3 Ba (1 at 3.49 and 2 at 3.51 Å)", "As2": "1 In at 2.59 Å, 2 Sr at 3.15 Å and 4 Ba (2 at 3.34 and 2 at 3.47 Å)"}, "shortest_distances_of_other_pairs_Å": {"In–In": 3.44, "Sr–In": 3.57, "Ba–In": 3.94, "Ba–Ba": 3.94}, "lowest_mixture_of_other_formulas": [{"formula": "Ba3In2As4", "space_group": "C2/c", "share_of_atoms": 0.667, "formation_energy_eV_per_atom": -1.081, "structure_is_by_analogy": true}, {"formula": "Sr3In2As4", "space_group": "Pnnm", "share_of_atoms": 0.333, "formation_energy_eV_per_atom": -1.067, "structure_is_by_analogy": true}], "energy_above_that_mixture_meV_per_atom": 14}, "structure": {"cell": {"a": 16.618, "b": 4.342, "c": 7.875, "beta": 109.09}, "sites": [["Ba", "4i", 0.1242, 0, 0.5487], ["Sr", "2a", 0, 0, 0], ["In", "4i", 0.332, 0, 0.0136], ["As", "4i", 0.214, 0, 0.2047], ["As", "4i", 0.4771, 0, 0.2695]], "relaxed_in": "r²SCAN+rVV10", "before_relaxation": {"source": "a calculated one from the Alexandria database", "space_group": "C2/m", "cell": {"a": 16.848, "b": 4.417, "c": 7.905, "beta": 108.55}, "sites": [["Ba", "4i", 0.1257, 0, 0.5508], ["Sr", "2a", 0, 0, 0], ["In", "4i", 0.3326, 0, 0.0132], ["As", "4i", 0.2136, 0, 0.2055], ["As", "4i", 0.4768, 0, 0.2738]]}}, "notes_on_the_results": {"notes": ["With a gap as narrow as this crystal's, r²SCAN+rVV10 can put the wrong valley lowest, as it does in Ge.", "Through its 7 As, Ba shares faces with 3 Ba and 1 Sr, edges with 4 Ba, 1 Sr and 3 In, and corners with 6 Sr and 7 In. Through its 6 As, Sr shares faces with 2 Ba, edges with 2 Ba, 2 Sr and 4 In, and corners with 12 Ba and 2 In. Through its 4 As, In shares edges with 3 Ba, 2 Sr and 2 In, and corners with 7 Ba, 1 Sr and 2 In (In–As–In 106°).", "No moments survive from a start with parallel spins.", "The band gap is indirect, from a point near k = (1, 0.09, 0) to the zone-boundary point k = (1, 0, −0.5). The least direct gap lies at the zone-boundary point k = (1, 0, 0). Here k is in the reciprocal axes of the conventional cell.", "In r²SCAN+rVV10, a gap as narrow as this crystal's is often half the real one, or less."]}, "run_times": {"relaxation_and_ground_state": ["The learned potential PET-MAD, first guess at the structure, which DFT may not use (9 atoms): 10 s on 4 vCPUs (Intel Xeon).", "r²SCAN+rVV10 single point (9 atoms, 36 k-points, spin-polarised): 13 s on 4 vCPUs (AMD EPYC).", "r²SCAN+rVV10 single point (9 atoms, 160 k-points): 9 s on 16 vCPUs (AMD EPYC).", "r²SCAN+rVV10 relaxation (9 atoms, 80 k-points, 7 steps): 12 s on 16 vCPUs (AMD EPYC).", "r²SCAN+rVV10 single point with band energies, 2 runs (9 atoms, 96 k-points): 7 s (bands at 30 k-points) and 13 s (bands at 141 k-points) on 16 vCPUs (AMD EPYC).", "r²SCAN+rVV10 single point with band energies (9 atoms, 96 k-points, bands at 15 k-points): 8 s on 4 vCPUs (AMD EPYC).", "Together these used 13 vCPU-minutes."]}}